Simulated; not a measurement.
{"formula": "C10H10Br8N2Sn", "space_group": "P-1", "property": "spin–orbit splittings at the band edges", "method": {"name": "r²SCAN with spin–orbit coupling", "program": "dft", "known_error": "In our tests on 11 semiconductors with no atom heavier than tellurium, r²SCAN's split-off energies were typically 5% under the measured ones (in Carrier and Wei, arXiv:cond-mat/0403409), while its gaps are usually too narrow, and its spin splittings have had only one test against measurement (Sakano et al., arXiv:1205.3005)."}, "notes": ["The bands, and so the gap, were made self-consistent with spin–orbit coupling, with no atom moved.", "The crystal has an inversion, which with time reversal keeps every level twofold, so no band's spins are split.", "Coordinates of k are in the reciprocal axes of the conventional cell.", "The remaining notes are on the crystal's structure and ground state.", "In a crystal of molecules, the gap in r²SCAN+rVV10 was typically 35 to 45% narrower than by G₀W₀ in our tests."], "structure": {"cell": {"a": 7.287, "b": 8.195, "c": 9.372, "alpha": 72.3, "beta": 67.65, "gamma": 82.19}, "sites": [["N", "2i", 0.4519, 0.6533, 0.2762], ["H", "2i", 0.126, 0.3813, 0.5791], ["H", "2i", 0.2743, 0.2004, 0.3894], ["H", "2i", 0.3438, 0.3817, 0.9363], ["H", "2i", 0.4559, 0.682, 0.8729], ["H", "2i", 0.5044, 0.7741, 0.2479], ["Sn", "1a", 0, 0, 0], ["C", "2i", 0.2388, 0.4299, 0.4623], ["C", "2i", 0.3058, 0.5942, 0.418], ["C", "2i", 0.3235, 0.3302, 0.3561], ["C", "2i", 0.463, 0.4418, 0.8277], ["C", "2i", 0.4727, 0.3951, 0.2095], ["Br", "2i", 0.0598, 0.669, 0.0976], ["Br", "2i", 0.2051, 0.7396, 0.551], ["Br", "2i", 0.2228, 0.0559, 0.142], ["Br", "2i", 0.3121, 0.021, 0.7322]], "relaxed_in": "r²SCAN+rVV10", "starting_structure": "a measured one from the Crystallography Open Database"}, "values": {"r²SCAN_gap_without_the_coupling_eV": 2.48, "r²SCAN_gap_with_the_coupling_eV": 2.44, "valence_top_at": "near k = (0.17, 0.54, 0.54)", "conduction_bottom_at": "Γ", "valence_spin_splitting_meV": 0, "valence_spin_splitting_coefficient_α_eV_Å": 0, "conduction_spin_splitting_meV": 0, "conduction_spin_splitting_coefficient_α_eV_Å": 0}, "ground_state": {"method": "r²SCAN+rVV10", "program": "dft", "energy_above_hull_meV_per_atom": 182, "magnetic_order": "none"}, "notes_on_the_results": {"notes": ["Without the coupling, neither edge is a threefold level that lies clear of the other bands, so no split-off energy is given."]}, "run_times": {"this_property": ["r²SCAN single point, 2 runs (31 atoms): 6 s (24 k-points) and 7 s (80 k-points) on 16 vCPUs (AMD EPYC).", "r²SCAN single point with band energies, 3 runs (31 atoms, 24 k-points): from 6 s (bands at 15 k-points) to 10 s (bands at 84 k-points) on 16 vCPUs (AMD EPYC), summing to 24 s.", "r²SCAN+SOC single point with band energies (31 atoms, 24 k-points, with a search for the band edges over many further k-points): 16 s on 16 vCPUs (AMD EPYC).", "Together these used 14 vCPU-minutes."]}}